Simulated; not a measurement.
{"formula": "BaLu2O4", "space_group": "Pnma", "property": "quasiparticle band gap", "method": {"name": "G₀W₀ from r²SCAN with the DFT code's correction for the incomplete basis and the self-energy's off-diagonal terms, without phonons or spin–orbit coupling, but for the values that name the coupling", "program": "The DFT code, with the basis correction and the off-diagonal terms from", "known_error": "In our tests on 3 compounds of Lu, G₀W₀ from r²SCAN with the basis correction and the self-energy's diagonal alone was 0.5 eV (8%) wider than the one measured band gap, of 5.79 eV. It lay from 0 to 0.12 eV below the 2 measured optical gaps, which excitons can lower, and differed from them by 4% in the median. Spin–orbit coupling was included in 2 of those tests. This record also has the off-diagonal terms, which usually narrow the gaps of Lu's oxides. With them and with spin–orbit coupling, in one compound of Lu, G₀W₀ from r²SCAN was 0.1 eV (1%) wider than the one measured band gap, of 5.79 eV."}, "notes": ["For the gap with spin–orbit coupling, each band edge is moved as the coupling moves it in r²SCAN.", "r²SCAN puts lutetium's filled 4f level too high, so the change that the coupling makes there may be far too large.", "Excitons absorb light below this gap: by some tens of meV in a covalent semiconductor, by up to several tenths of an eV in an oxide, and by 1 to 4 eV where molecular ions or separate groups, such as NO₂⁻ or VO₄³⁻, hold them.", "Coordinates of k are in the reciprocal axes of the conventional cell."], "caution": "Some of these results are doubtful; see the notes after them.", "values": {"band_gap_eV": 5.44, "gap_type": "direct, or nearly so", "valence_top_at": "Γ", "conduction_bottom_at": "Γ", "least_direct_gap_eV": 5.44, "numerical_error_eV": 0.25, "quasiparticle_weight_at_valence_top": 0.77, "quasiparticle_weight_at_conduction_bottom": 0.84, "gap_between_the_same_states_in_r²SCAN_eV": 3.54, "gap_between_the_same_states_with_bare_exchange_eV": 14.6, "band_gap_with_spin_orbit_eV": 5.3, "gap_type_with_spin_orbit": "direct", "least_direct_gap_with_spin_orbit_eV": 5.3}, "structure": {"cell": {"a": 10.299, "b": 3.379, "c": 11.93}, "sites": [["Ba", "4c", 0.2463, 0.25, 0.1499], ["Lu", "4c", 0.0724, 0.25, 0.3897], ["Lu", "4c", 0.0782, 0.25, 0.8921], ["O", "4c", 0.07, 0.25, 0.5738], ["O", "4c", 0.2908, 0.25, 0.8461], ["O", "4c", 0.3866, 0.25, 0.5179], ["O", "4c", 0.4804, 0.25, 0.2825]], "relaxed_in": "r²SCAN", "starting_structure": "a calculated one from the Materials Project"}, "ground_state": {"method": "r²SCAN", "program": "dft", "energy_above_hull_meV_per_atom": 0, "band_gap_eV": 3.54, "magnetic_order": "none"}, "notes_on_the_results": {"notes": ["Other k-points, in another valley or along a flat band, lie so near an edge in energy that whether the gap is direct is too close to tell. Taken at face value, the valence band is 0.05 eV lower at the zone-boundary point k = (0.5, 0, 0) than at Γ.", "On 12 k-points, with the screening and the empty bands cut off at 100 eV, G₀W₀'s gap is an unconverged 5.17 eV between the two states that form the edges with the basis correction, but before the bands mix. Extrapolating the mesh, from 8 and 12 points, changes that by +0.03 eV. The DFT code's own correction for the incomplete basis, taken from two further runs on that finer mesh, one without it and one with it and with the program's own choice of bands and screening cutoff, changes it by +0.55 eV. The self-energy's off-diagonal terms, which let the bands mix, are from one more run on that mesh, and change the gap by −0.31 eV. The numerical error is about ±0.25 eV, mostly from the basis. The basis's share of that error isn't measured for this crystal, but is taken as 40% of the correction, and at least 0.25 eV. That of the mixing isn't estimated, and is left out.", "Where r²SCAN mixes Lu's filled 4f levels into the valence top, the off-diagonal terms can undo part of that and raise the top, though no second code has checked by how much.", "The weights Z, the gaps between the same states and any remark on the bands' order are for the states before they mix.", "The compact f levels of Lu converge very slowly with the basis in GW, so where they form a band edge, the gap rests on the DFT code's correction for that basis, and may be off by a few tenths of an eV. Its accuracy isn't established for Lu, where the error may be larger.", "The quasiparticle equation is linearised, but for the off-diagonal terms' effect, which is the difference between its roots with and without them. The weights Z are from the runs without the basis correction.", "The DFT code gives the quasiparticle levels and their correction for the basis, and our own scripts extrapolate them in k-points and interpolate them onto a denser mesh of k-points.", "The remaining notes are on the crystal's structure and ground state.", "Learned potentials relaxed some other structures of this formula and put them higher, and DFT didn't calculate them, so one may still be lower."]}, "run_times": {"this_property": ["G₀W₀@r²SCAN quasiparticle energies with their ground state, 2 runs (28 atoms, 1,111 bands, 100 eV screening cutoff): 57 s (8 k-points) and 3.2 min (12 k-points) on 16 vCPUs (AMD EPYC).", "r²SCAN single point with band energies (28 atoms, 24 k-points, bands at 5 k-points): 3 s on one H100 GPU.", "G₀W₀@r²SCAN quasiparticle energies without the basis correction, with their ground state (28 atoms, 12 k-points, 1,111 bands, 100 eV screening cutoff): 7.1 min on 4 vCPUs (Intel Xeon).", "G₀W₀@r²SCAN quasiparticle energies with the basis correction, with their ground state (28 atoms, 12 k-points, 800 bands, 101 eV screening cutoff): 6.3 min on 4 vCPUs (Intel Xeon).", "G₀W₀@r²SCAN quasiparticle energies with the basis correction and off-diagonal terms, with their ground state (28 atoms, 12 k-points, 800 bands, 101 eV screening cutoff): 12 min on 4 vCPUs (Intel Xeon).", "r²SCAN+SOC single point with band energies (28 atoms, 24 k-points, with a search for the band edges over many further k-points): 56 s on 16 vCPUs (AMD EPYC).", "Together these used 3.1 vCPU-hours and 3 s of an H100."]}}